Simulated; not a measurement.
{"material": "amorphous Zr₅₀Hf₃₀La₂₀ oxynitride with 15% N", "nominal_atomic_percent": {"Hf": 10.84, "La": 7.23, "N": 9.58, "O": 54.29, "Zr": 18.07}, "how_its_cells_were_made": "The learned potential PET-MAD-S 1.6 cooled 6 melts of about 100 atoms (starting temperature 4200 to 4500 K) at 93 to 98 K/ps, with its pressure corrected to DFT's, to 45% of their starting temperature, and then to 300 K in a few ps. VASP, in r²SCAN+rVV10 without spin, then relaxed each glass's atoms and volume at 0 K. Springs kept the hot anions from pairing. So fast a quench leaves more disorder than a real glass has, and the composition may really crystallise or unmix.", "cell": "Number 4 of 6. One cell's values scatter about the glass's.", "atoms_in_the_cell": {"Hf": 11, "La": 6, "N": 10, "O": 52, "Zr": 18}, "structure": {"method": "A learned potential's quench, last relaxed in r²SCAN+rVV10 by our DFT code.", "cubic_cell_side_angstrom": 10.991, "positions_angstrom": {"Hf": [[6.07, 1.65, 2.45], [7.88, 2.59, 8.35], [3.65, 4.22, 3.41], [0.69, 5.32, 4.59], [10.57, 3.56, 6.85], [6.69, 4.33, 5.22], [8.72, 2.03, 0.44], [2.67, 7.32, 2.83], [9.39, 6.37, 7.73], [8.43, 1.4, 5.11], [3.4, 6.27, 5.82]], "La": [[8.15, 7.73, 5.01], [6.21, 10.37, 10.26], [0.15, 9.69, 10.43], [3.32, 0.99, 0.36], [2.36, 10.17, 7.59], [0.36, 2.14, 2.63]], "N": [[9.82, 3.55, 1.26], [10.98, 5.65, 6.6], [10.35, 6.85, 9.49], [7.84, 3.53, 10.23], [2.6, 4.48, 5.23], [1.83, 5.14, 2.53], [4.33, 6.24, 3.87], [1.24, 2.8, 7.59], [7.3, 0.62, 8.43], [9.13, 6.2, 1.0]], "O": [[3.47, 8.28, 6.38], [4.47, 0.52, 2.48], [1.49, 2.55, 0.63], [9.83, 0.75, 3.81], [5.14, 5.18, 6.59], [7.32, 3.04, 1.73], [7.48, 0.39, 1.13], [10.06, 0.56, 1.16], [7.72, 6.41, 9.17], [1.73, 7.04, 4.64], [7.13, 5.81, 3.77], [9.36, 1.92, 6.88], [6.57, 5.39, 1.21], [4.87, 10.86, 5.68], [2.02, 0.4, 5.5], [9.49, 8.91, 0.97], [5.48, 3.25, 3.83], [2.71, 2.28, 3.68], [8.19, 10.55, 5.89], [5.79, 2.9, 8.61], [5.35, 8.05, 9.15], [9.33, 4.29, 8.3], [8.99, 8.23, 7.11], [2.03, 8.31, 9.23], [4.09, 3.92, 1.35], [3.42, 9.06, 3.67], [6.35, 8.5, 3.66], [5.51, 1.85, 0.33], [0.24, 3.26, 4.93], [4.1, 7.23, 1.37], [2.87, 5.71, 7.78], [8.43, 9.39, 9.61], [6.16, 7.92, 6.42], [3.1, 3.19, 9.79], [3.93, 9.7, 0.0], [9.96, 5.94, 3.6], [7.26, 0.6, 3.63], [1.7, 0.13, 2.16], [6.91, 2.55, 6.3], [4.39, 0.12, 8.6], [8.34, 3.47, 4.31], [7.7, 5.65, 6.55], [1.64, 0.45, 9.73], [1.16, 8.0, 1.63], [9.51, 8.82, 3.47], [9.89, 1.96, 9.69], [2.54, 6.17, 10.55], [3.96, 2.41, 6.78], [6.65, 8.23, 0.79], [0.66, 4.49, 10.01], [5.15, 5.25, 9.43], [10.86, 10.21, 8.15]], "Zr": [[10.33, 7.45, 2.19], [9.63, 4.79, 10.47], [8.92, 10.21, 7.74], [2.23, 2.46, 5.74], [2.9, 0.05, 3.64], [4.98, 8.97, 5.15], [8.22, 7.67, 10.74], [1.29, 6.34, 8.97], [8.88, 10.53, 2.46], [5.92, 3.86, 10.88], [6.11, 6.54, 7.97], [8.39, 4.69, 2.41], [5.87, 6.95, 2.36], [3.8, 7.88, 10.39], [5.49, 1.05, 7.27], [3.99, 3.95, 8.2], [2.28, 4.46, 0.6], [0.9, 2.31, 9.56]]}}, "density": {"method": "The volume that VASP's r²SCAN+rVV10 gave after the learned potential's quench.", "known_error": "It was 4% from the measured density (root mean square) in 45 oxide glasses and dense films.", "g_per_cm3": 6.77}, "thermal_conductivity": {"method": "Calculated by the harmonic theory of Allen and Feldman, in r²SCAN+rVV10 without spin, by our plane-wave PAW DFT code. That relaxed the cell's atoms again at its volume, to 0.003 eV/Å, and found its force constants by perturbation theory, at 500 eV and Γ. They were interpolated to 4×4×4 wavevectors, with the long-ranged forces of the Born charges. A mode's diffusivity sums its couplings to the others by the heat flux, and we gave that sum's delta function a Gaussian's standard deviation of 1.1 meV, which is four spacings of the lower half of the modes. The modes have Bose–Einstein statistics, and the structure is frozen at every temperature. Anharmonicity, the long free paths of sound waves, any electrons' heat and a film's interfaces are left out.", "known_error": "It usually reads low, and it failed its check on films. For about 55 bulk oxide glasses at room temperature, it gave a median 0.8 of the measured value, and 0.65 to 1.1 for eight in ten. About a quarter of those were measured as diffusivities, which we multiplied by our own heat capacities. For 19 oxide and nitride films the median was 0.8 too, but that range was 0.5 to 1.6, and it predicted the changes between one laboratory's films no better than assuming none. In–Zn and In–Ga–Zn oxides read 0.45 to 0.75, and no oxide of Hf or Zr could be checked. Other temperatures are nearly unchecked, and the cold values can be much lower still, as Si₃N₄'s was at 100 K.", "at_300_k_w_per_m_k": 0.781, "along_x_y_and_z_at_300_k_w_per_m_k": [0.775, 0.755, 0.814], "by_temperature_w_per_m_k": {"100 K": 0.386, "150 K": 0.538, "200 K": 0.648, "250 K": 0.726, "300 K": 0.781, "400 K": 0.849, "500 K": 0.886, "600 K": 0.908}}, "dielectric_response": {"method": "Perturbation theory in r²SCAN+rVV10 by our DFT code, on a shifted 2×2×2 mesh, with the ions' part from the harmonic modes at Γ. One soft mode can dominate that part in a cell.", "known_error": "These weren't themselves checked against measurements. In 356 oxide cells both constants were a median 2% above those of a method in VASP, whose static constant erred by about 25% against measured oxides. That one was 1.6 to 1.8 times too high for five of nine films with much La or Zr, and only 0.4 to 0.6 of the four highest measured constants, those of Nb₂O₅, SrTa₂O₆, LaLuO₃ and a bismuth borate.", "electronic_dielectric_constant": 4.87, "static_dielectric_constant": 23.7, "mean_born_charges_e": {"Hf": 4.8, "La": 4.36, "N": -3.19, "O": -2.65, "Zr": 5.03}}, "run_times": ["r²SCAN+rVV10 relaxation, perturbation theory with a field and Allen–Feldman sums in our DFT code (97 atoms): 689 s on 16 vCPUs (AMD EPYC)."]}